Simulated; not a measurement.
{"formula": "Cu2GeSe3", "space_group": "Imm2", "property": "Seebeck coefficient against doping and temperature", "of": {"carriers": "electrons"}, "method": {"name": "Boltzmann equation at a constant relaxation time, on r²SCAN's bands with spin–orbit coupling", "program": "The DFT code and BoltzTraP2 26.3.1", "known_error": "In our tests on six undoped semimetals at 300 K, it had the wrong sign in four, and missed the measured coefficients by 9 to 177 μV/K. Our only test on a doped crystal whose bands overlap by over 0.1 eV in r²SCAN was Cu₃SbSe₄, which is really a semiconductor, and there it missed measured coefficients by up to 340 μV/K."}, "notes": ["BoltzTraP2 interpolated the bands from 641 k-points that symmetry leaves distinct, and misses further points near the edges by about 1 meV.", "Each mass is that of one parabolic band with as many electrons and the same conductivity or Seebeck coefficient. Those are of the electrons alone, and count the undoped crystal's own among them.", "The values without an axis are for grains of all orientations side by side.", "While one sign of carrier conducts, the coefficient depends on how the relaxation time changes with energy, and not on its length. The second set of values has scattering in proportion to the density of states, which in doped crystals missed measurements by more, nearly always falling short, and sometimes had the wrong sign. Among undoped semimetals it had the measured sign in CoSi, NbP, NbAs and TaAs, but on r²SCAN's bands not in Fe₂VAl.", "Doping only moves the Fermi level in the static crystal's bands, which is crude at 10²¹ per cm³. Phonon drag and polarons are left out, and whether the crystal can be so doped or so heated isn't calculated.", "The remaining notes are on the crystal's structure and ground state.", "r²SCAN puts Cu's and Ag's filled d levels too high, so such a compound's gap is typically 0.6 to 1.1 eV too narrow, and can close."], "caution": "Some of these results are doubtful; see the notes after them.", "structure": {"cell": {"a": 3.986, "b": 11.728, "c": 5.537}, "sites": [["Cu", "4d", 0, 0.3327, 0], ["Ge", "2a", 0, 0, 0.0292], ["Se", "2b", 0, 0.5, 0.2548], ["Se", "4d", 0, 0.1698, 0.2629]], "relaxed_in": "r²SCAN", "starting_structure": "a calculated one from the Materials Project"}, "values": {"net_doping_per_cm3": [1e+18, 1e+19, 1e+20, 1e+21], "seebeck_coefficient_microvolt_per_K": {"300 K": [3, 2, -3, -25], "600 K": [-8, -9, -17, -45], "900 K": [-12, -13, -21, -53]}, "seebeck_coefficient_with_scattering_by_density_of_states_microvolt_per_K": {"300 K": [-21, -22, -29, -13], "600 K": [-37, -37, -41, -27], "900 K": [-44, -44, -46, -37]}, "seebeck_coefficient_by_axis_microvolt_per_K": {"a": {"300 K": [1, 0, -7, -29], "600 K": [-18, -19, -28, -53], "900 K": [-32, -33, -41, -67]}, "b": {"300 K": [-29, -29, -28, -7], "600 K": [-39, -39, -39, -13], "900 K": [-23, -24, -27, -14]}, "c": {"300 K": [34, 34, 31, -29], "600 K": [47, 46, 39, -36], "900 K": [56, 55, 48, -22]}}, "conductivity_over_relaxation_time_1e18_per_ohm_m_s": {"300 K": [26, 26, 26, 52], "600 K": [30, 30, 30, 51], "900 K": [35, 35, 35, 52]}, "conductivity_over_relaxation_time_by_axis_1e18_per_ohm_m_s": {"a": {"300 K": [47, 47, 47, 110], "600 K": [55, 55, 57, 110], "900 K": [66, 67, 68, 110]}, "b": {"300 K": [14, 14, 15, 24], "600 K": [15, 15, 15, 23], "900 K": [16, 16, 16, 21]}, "c": {"300 K": [17, 17, 16, 21], "600 K": [19, 19, 18, 21], "900 K": [22, 22, 21, 21]}}, "undoped_seebeck_coefficient_microvolt_per_K": {"300 K": 3, "600 K": -8, "900 K": -12}, "undoped_seebeck_coefficient_with_scattering_by_density_of_states_microvolt_per_K": {"300 K": -21, "600 K": -37, "900 K": -44}, "undoped_seebeck_coefficient_by_axis_microvolt_per_K": {"a": {"300 K": 1, "600 K": -18, "900 K": -32}, "b": {"300 K": -29, "600 K": -39, "900 K": -23}, "c": {"300 K": 34, "600 K": 47, "900 K": 56}}, "undoped_conductivity_over_relaxation_time_1e18_per_ohm_m_s": {"300 K": 26, "600 K": 30, "900 K": 35}, "undoped_conductivity_over_relaxation_time_by_axis_1e18_per_ohm_m_s": {"a": {"300 K": 47, "600 K": 55, "900 K": 66}, "b": {"300 K": 14, "600 K": 15, "900 K": 16}, "c": {"300 K": 17, "600 K": 19, "900 K": 22}}, "undoped_carriers_of_each_sign_per_cm3": {"300 K": 2.2e+20, "600 K": 2.8e+20, "900 K": 3.7e+20}, "fermi_level_above_the_conduction_band_bottom_eV": {"300 K": [0.23, 0.23, 0.25, 0.44], "600 K": [0.23, 0.24, 0.25, 0.43], "900 K": [0.24, 0.25, 0.26, 0.43]}, "conductivity_mass_in_electron_masses": {"300 K": [0.38, 0.38, 0.39, 0.54], "600 K": [0.42, 0.42, 0.43, 0.56], "900 K": [0.47, 0.47, 0.48, 0.59]}, "seebeck_mass_in_electron_masses": {"300 K": [0.65, 0.66, 0.7, 0.85], "600 K": [0.74, 0.74, 0.77, 0.85], "900 K": [0.78, 0.78, 0.79, 0.81]}, "highest_power_factor_over_relaxation_time_1e10_W_per_m_K2_s": {"300 K": 4.5, "600 K": 11, "900 K": 15}, "doping_at_that_power_factor_per_cm3": {"300 K": 7e+20, "600 K": 9e+20, "900 K": 1e+21}, "seebeck_coefficient_at_that_power_factor_microvolt_per_K": {"300 K": -33, "600 K": -47, "900 K": -53}, "overlap_of_these_bands_eV": 0.33}, "ground_state": {"method": "r²SCAN", "program": "dft", "energy_above_hull_meV_per_atom": 12, "magnetic_order": "none"}, "notes_on_the_results": {"notes": ["The undoped crystal's own electrons and holes change the coefficient by 10 μV/K or more up to 10²⁰ per cm³ at 300 K, up to 10²⁰ at 600 K and up to 10²¹ at 900 K, and the second set's often at heavier doping and lower temperature too. Those values, of which some even have their sign reversed, hang on the overlap, and on giving electrons and holes the same relaxation time. r²SCAN can close a real gap.", "The bands have an overlap of 0.33 eV, against an overlap of 0.33 eV without spin–orbit coupling. A narrow gap or an overlap can change much with the method, and these results with it.", "Within 0.3 eV of their bottom, the conduction bands have minima at a point near k = (0, 1, 0.33) (2 valleys). Here k is in the reciprocal axes of the conventional cell. Valleys with a barrier of under 15 meV between them count as one.", "If the real crystal has a gap, even HSE06 may leave it too narrow or closed, since the structure was relaxed without one, which can move the bonds that set it.", "The undoped values hang on the overlap, and the coefficient above all on the assumption that electrons and holes have the same relaxation time. At 300 K the two sets disagree even in its sign, so the bands alone don't settle it.", "The highest power factor is sought among the dopings of 10¹⁷ to 10²¹ per cm³ that give the coefficient the carriers' own sign, and leave the Fermi level within 0.5 eV of the overlap. At 900 K it is still rising at one of those limits. At 300, 600 and 900 K its coefficient is under 100 μV/K in size, so the carriers' own conduction of heat would leave a poor thermoelectric."]}, "run_times": {"this_property": ["r²SCAN+SOC single point with band energies, 4 runs (6 atoms, 432 k-points): from 43 s (bands at 65 k-points) to 88 s (bands at 256 k-points) on 16 vCPUs (AMD EPYC), summing to 4.0 min.", "BoltzTraP2, band interpolation and Boltzmann transport (6 atoms, 10 bands, 641 irreducible k-points): 34 s on 4 vCPUs (AMD EPYC).", "BoltzTraP2, band interpolation and search for valleys (6 atoms, 10 bands, 641 irreducible k-points): 27 s on 4 vCPUs (AMD EPYC).", "Together these used 68 vCPU-minutes."]}}